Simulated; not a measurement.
{"formula": "RbAu3Se2", "space_group": "P-3m1", "property": "effective masses", "method": {"name": "r²SCAN+rVV10 without spin–orbit coupling or phonons, as the bare bands' conductivity masses, averaged over each edge's carriers at 300 K", "program": "The DFT code and BoltzTraP2 26.3.1", "known_error": "In our tests against HSE06 with spin–orbit coupling, r²SCAN's mean masses were 8% off for the electrons of 12 semiconductors and 13% off for the holes of nine, which were mostly too light."}, "notes": ["A carrier's mass is the harmonic mean over directions.", "The distance to the next band is the least at one k-point, among the states within 0.1 eV of the edge.", "Spin–orbit coupling on its heavy atoms can change the masses markedly.", "Spin–orbit coupling splits a degenerate valence top, and can make the holes' density-of-states mass lighter.", "Coordinates of k are in the reciprocal axes of the conventional cell.", "The remaining notes are on the crystal's structure and ground state.", "The gap in r²SCAN+rVV10 is typically 20 to 30% too narrow, by our tests.", "With spin–orbit coupling a gap in r²SCAN+rVV10 is usually too narrow, so it needn't be nearer the real one than the gap without."], "values": {"electron_mass_mₑ": 0.38, "electron_masses_by_direction_mₑ": {"in the ab plane": 0.34, "along c": 0.47}, "electron_density_of_states_mass_mₑ": 0.57, "effective_density_of_conduction_states_at_300_K_per_cm3": 1.1e+19, "conduction_bottom_at": "near k = (0, 0, 0.12)", "distance_to_the_next_conduction_band_eV": 1.08, "hole_mass_mₑ": 0.48, "hole_masses_by_direction_mₑ": {"in the ab plane": 0.39, "along c": 0.96}, "hole_density_of_states_mass_mₑ": 0.93, "effective_density_of_valence_states_at_300_K_per_cm3": 2.2e+19, "valence_top_at": "A", "distance_to_the_next_valence_band_eV": 0.0}, "structure": {"cell": {"a": 6.076, "c": 5.223}, "sites": [["Rb", "1a", 0, 0, 0], ["Au", "3f", 0.5, 0, 0.5], ["Se", "2d", "1/3", "2/3", 0.1691]], "relaxed_in": "r²SCAN+rVV10", "starting_structure": "a measured one from the Crystallography Open Database"}, "ground_state": {"method": "r²SCAN+rVV10", "program": "dft", "energy_above_hull_meV_per_atom": 24, "magnetic_order": "none"}, "notes_on_the_results": {"notes": ["Two bands meet at the valence top."]}, "run_times": {"this_property": ["r²SCAN+rVV10 single point with band energies, 3 runs (6 atoms, 80 k-points): from 6 s (bands at 1 k-point) to 15 s (bands at 119 k-points) on 4 vCPUs (AMD EPYC), summing to 30 s.", "r²SCAN+rVV10 single point with band energies, 4 runs (6 atoms, 80 k-points): from 7 s (bands at 257 k-points) to 10 s (bands at 205 k-points) on 16 vCPUs (AMD EPYC), summing to 33 s.", "BoltzTraP2, band interpolation and Boltzmann transport (6 atoms, 3 bands, 592 irreducible k-points): 29 s on 4 vCPUs (Intel Xeon).", "Together these used 13 vCPU-minutes."]}}